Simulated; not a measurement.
{"formula": "Rb2NaNbS4", "space_group": "P-1", "property": "relaxed structure and formation energy", "method": {"name": "r²SCAN+rVV10", "program": "dft"}, "notes": ["A learned potential took the relaxation's first steps, and DFT finished it. No distortion of lower symmetry was looked for, except any that an order of spins or orbitals brings, so the crystal may be unstable against one.", "The hull is built from a list of measured and predicted phases of these elements, in the same method. Most of those were relaxed by a learned potential and then loosely by DFT, which in a few left the potential's cell as it was.", "In our tests the cohesive energies of 22 transition metals missed by 0.4 eV per atom on average, and a compound carries its elements' errors in proportion.", "A label such as Rb1 counts that element's sites, in the structure's order.", "The formation energy is relative to bcc Rb, bcc Na, bcc Nb and orthorhombic S₈.", "Our list of phases has no other structure of this formula, so none was compared.", "The gap in r²SCAN+rVV10 is typically 20 to 30% too narrow, by our tests."], "structure": {"cell": {"a": 7.058, "b": 7.09, "c": 9.474, "alpha": 92.29, "beta": 93.86, "gamma": 95.78}, "sites": [["Rb", "2i", 0.2037, 0.1332, 0.1526], ["Rb", "2i", 0.2676, 0.7063, 0.5027], ["Na", "2i", 0.272, 0.6215, 0.9716], ["Nb", "2i", 0.2608, 0.2294, 0.7329], ["S", "2i", 0.0004, 0.3343, 0.8299], ["S", "2i", 0.2157, 0.1997, 0.4947], ["S", "2i", 0.3143, 0.9468, 0.8261], ["S", "2i", 0.4884, 0.5449, 0.2136]], "relaxed_in": "r²SCAN+rVV10", "before_relaxation": {"source": "a guess, made by putting other elements into another crystal's structure, and relaxing or resizing it with learned potentials", "space_group": "P-1", "cell": {"a": 7.166, "b": 7.182, "c": 9.533, "alpha": 92.19, "beta": 92.95, "gamma": 95.73}, "sites": [["Rb", "2i", 0.2146, 0.134, 0.1528], ["Rb", "2i", 0.2639, 0.7076, 0.4982], ["Na", "2i", 0.2639, 0.6151, 0.9671], ["Nb", "2i", 0.2603, 0.2236, 0.7345], ["S", "2i", 0.0023, 0.3246, 0.8342], ["S", "2i", 0.2217, 0.2042, 0.4973], ["S", "2i", 0.308, 0.9397, 0.821], ["S", "2i", 0.4906, 0.5595, 0.2075]]}}, "values": {"formation_energy_eV_per_atom": -1.421, "energy_above_hull_meV_per_atom": 0, "cohesive_energy_eV_per_atom": 4.16, "band_gap_eV": 2.49, "gap_is_direct": false, "least_direct_gap_eV": 2.71, "density_g_per_cm3": 2.93, "volume_Å3_per_atom": 29.38, "magnetic_order": "none", "dimensions_of_bonding": 3, "is_polar": false, "nearest_neighbours_Å": {"Nb–S": 2.26, "Na–S": 2.73, "Rb–S": 3.25}, "neighbours": {"Rb1": "7 S at 3.25 to 3.69 Å [1 more S at 4.18 Å]", "Rb2": "8 S at 3.43 to 3.71 Å", "Na": "5 S at 2.73 to 2.88 Å [distorted NaS₅ trigonal bipyramid]", "Nb": "4 S (1 at 2.26, 2 at 2.28 and 1 at 2.29 Å) [NbS₄ tetrahedron]", "S1 and S4": "1 Nb at 2.28 to 2.29 Å, 2 Na at 2.77 to 2.88 Å and 3 Rb at 3.38 to 3.71 Å", "S2": "1 Nb at 2.26 Å and 5 Rb at 3.25 to 3.64 Å", "S3": "1 Nb at 2.28 Å, 1 Na at 2.73 Å and 4 Rb at 3.43 to 3.66 Å"}, "shortest_distances_of_other_pairs_Å": {"Na–Nb": 3.5, "Na–Na": 3.82, "Rb–Na": 3.93}, "lowest_mixture_of_other_formulas": [{"formula": "Rb3NbS4", "space_group": "Pnma", "share_of_atoms": 0.667, "formation_energy_eV_per_atom": -1.472, "structure_is_from": "the Materials Project"}, {"formula": "Na3NbS4", "space_group": "Fdd2", "share_of_atoms": 0.333, "formation_energy_eV_per_atom": -1.312, "structure_is_from": "the Materials Project"}], "energy_above_that_mixture_meV_per_atom": -3}, "notes_on_the_results": {"notes": ["Through its 5 S, Na shares edges with 2 Na and 1 Nb, and corners with 3 Nb. Through its 4 S, Nb shares an edge with 1 Na, and corners with 3 Na. That count leaves out Rb.", "No moments survive from a start with parallel spins.", "The band gap is indirect, from the zone-boundary point k = (0.5, 0, −0.5) to the zone-boundary point k = (0.5, −0.5, 0). The least direct gap lies at the zone-boundary point k = (0, 0.5, −0.5). Here k is in the reciprocal axes of the conventional cell."], "on_the_method": {"known_error": "On compounds with a large volume per atom in our tests, it missed measured formation enthalpies by 0.06 eV per atom and volumes by 1.7% on average. Its competing phases and elements may have used any of our builds. Put on one zero, their energies agreed within 0.13 meV per atom in nine of ten, but about one magnetic run in fifty ended in another state."}}, "run_times": {"relaxation_and_ground_state": ["The learned potential PET-MAD, first guess at the structure, which DFT may not use (16 atoms): 9 s on 4 vCPUs (AMD EPYC).", "r²SCAN+rVV10 single point, 2 runs (16 atoms): 10 s (24 k-points, spin-polarised) and 11 s (90 k-points) on 16 vCPUs (AMD EPYC).", "r²SCAN+rVV10 relaxation (16 atoms, 24 k-points, 5 steps): 11 s on 16 vCPUs (AMD EPYC).", "r²SCAN+rVV10 single point with band energies, 3 runs (16 atoms, 24 k-points): from 7 s (bands at 15 k-points) to 17 s (bands at 92 k-points) on 16 vCPUs (AMD EPYC), summing to 34 s.", "Together these used 18 vCPU-minutes."]}}